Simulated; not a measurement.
{"formula": "LaScO2S", "space_group": "P4mm", "property": "effective masses", "method": {"name": "r²SCAN without spin–orbit coupling or phonons, as the bare bands' conductivity masses, averaged over each edge's carriers at 300 K", "program": "The DFT code and BoltzTraP2 26.3.1", "known_error": "In our tests against HSE06 with spin–orbit coupling, r²SCAN's mean masses were 8% off for the electrons of 12 semiconductors and 13% off for the holes of nine, which were mostly too light."}, "notes": ["A carrier's mass is the harmonic mean over directions.", "The distance to the next band is the least at one k-point, among the states within 0.1 eV of the edge.", "The remaining notes are on the crystal's structure and ground state.", "The gap in r²SCAN is typically 20 to 30% too narrow, by our tests."], "structure": {"cell": {"a": 3.963, "c": 5.85}, "sites": [["La", "1a", 0, 0, 0], ["Sc", "1b", 0.5, 0.5, 0.35], ["O", "2c", 0.5, 0, 0.2405], ["S", "1b", 0.5, 0.5, 0.7776]], "relaxed_in": "r²SCAN", "starting_structure": "a calculated one from the Alexandria database"}, "values": {"electron_mass_mₑ": 1.0, "electron_masses_by_direction_mₑ": {"in the ab plane": 1.0, "along c": 1.1}, "electron_density_of_states_mass_mₑ": 1.5, "effective_density_of_conduction_states_at_300_K_per_cm3": 4.8e+19, "conduction_bottom_at": "R", "distance_to_the_next_conduction_band_eV": 0.89, "hole_mass_mₑ": 1.2, "hole_masses_by_direction_mₑ": {"in the ab plane": 0.93, "along c": 3.3}, "hole_density_of_states_mass_mₑ": 2.2, "effective_density_of_valence_states_at_300_K_per_cm3": 8.3e+19, "valence_top_at": "Z", "distance_to_the_next_valence_band_eV": 0.0}, "ground_state": {"method": "r²SCAN", "program": "dft", "energy_above_hull_meV_per_atom": 29, "magnetic_order": "none"}, "notes_on_the_results": {"notes": ["Two bands meet at the valence top."]}, "run_times": {"this_property": ["r²SCAN single point with band energies, 6 runs (5 atoms, 96 k-points): from 8 s (bands at 81 k-points) to 16 s (bands at 320 k-points) on 4 vCPUs (AMD EPYC), summing to 72 s.", "BoltzTraP2, band interpolation and Boltzmann transport (5 atoms, 4 bands, 627 irreducible k-points): 28 s on 4 vCPUs (AMD EPYC).", "Together these used 6.7 vCPU-minutes."]}}